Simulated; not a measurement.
{"formula": "TbB4", "space_group": "P4/mbm", "property": "relaxed structure and ground state", "method": {"name": "r²SCAN", "program": "VASP 6.6.1", "in_general": "The crystal is relaxed with density functional theory in VASP, a plane-wave PAW code, using r²SCAN, a meta-GGA functional, with spin. DFT starts from a learned potential's guess (PET-MAD or PET-OMat) where that lies near the starting structure, and from the starting structure too where the guess goes far. A few collinear magnetic orders are tried wherever a moment survives, and the relaxation keeps the starting symmetry unless such an order lowers it. All this is at 0 K, for perfectly ordered crystals, without zero-point energy, spin–orbit coupling, a Hubbard U or long-range dispersion forces. VASP gives the energies, forces and stresses, and our own optimiser moves the atoms and the cell, with the stress corrected for the finite cutoff.", "caveats": ["Holding 4f in the core leaves false steps in formation energy. Beyond La's own error against measurement, our sesquioxides in plain r²SCAN are bound too weakly by 0.4 eV for each Pr, 0.2 for Nd and 0.1 for Sm, Gd or Lu, and too strongly by 0.1 for Tb to Er and 0.25 for Tm.", "The steps are smaller in halides and alloys. The energy above competing phases mostly cancels these steps. A frozen 4f shell overstates the lanthanides' contraction. In our r²SCAN tests against measured cells, insulators' volumes were typically 2% too large with Pr or Nd and 1 to 2% too small with Dy to Tm, against 0.5% too large with Y, La or Lu.", "Our PAW files hold the 4f electrons of Tb in the core, as those of a trivalent ion, so its 4f moments and levels are left out unless a method treats that shell by name."]}, "notes": ["Tb is calculated as trivalent, with its 4f electrons held in the core, so their moment and levels are left out.", "Holding 4f in the core leaves false steps in formation energy. Beyond La's own error against measurement, our sesquioxides in plain r²SCAN are bound too weakly by 0.4 eV for each Pr, 0.2 for Nd and 0.1 for Sm, Gd or Lu, and too strongly by 0.1 for Tb to Er and 0.25 for Tm. The steps are smaller in halides and alloys. The energy above competing phases mostly cancels these steps. A frozen 4f shell overstates the lanthanides' contraction. In our r²SCAN tests against measured cells, insulators' volumes were typically 2% too large with Pr or Nd and 1 to 2% too small with Dy to Tm, against 0.5% too large with Y, La or Lu."], "values": {"volume_Å3_per_atom": 10.17, "density_g_per_cm3": 6.6, "band_gap_eV": 0.0, "magnetic_order_without_4f_moments": "none"}, "structure": {"cell": {"a": 7.109, "c": 4.025}, "sites": [["Tb", "4g", 0.182, 0.682, 0], ["B", "4e", 0, 0, 0.2032], ["B", "4h", 0.4127, 0.9127, 0.5], ["B", "8j", 0.0386, 0.1757, 0.5]], "relaxed_in": "r²SCAN", "starting_structure": "a measured one from the Crystallography Open Database", "before_relaxation": {"space_group": "P4/mbm", "cell": {"a": 7.12, "c": 4.031}, "sites": [["Tb", "4g", 0.183, 0.683, 0], ["B", "4e", 0, 0, 0.207], ["B", "4h", 0.418, 0.918, 0.5], ["B", "8j", 0.044, 0.176, 0.5]]}}, "measured": ["Measured at an unlisted temperature: a = 7.120 Å and c = 4.031 Å (Elf et al., Solid State Communications, 1981; COD 1511519). The relaxed volume is 0.5% smaller. In the measured cell, the relaxed fractional coordinates put every atom within 0.06 Å of its measured place."], "notes_on_the_results": {"notes": ["Relaxed TbB₄: space group P4/mbm, 20 atoms in the primitive cell, 10.17 Å³ per atom, 6.60 g/cm³", "Neighbours: Tb has 18 B at 2.73 to 3.07 Å and 5 Tb (1 at 3.66 and 4 at 3.68 Å). B1 has 5 B (1 at 1.64 and 4 at 1.75 Å) and 4 Tb at 2.73 Å. B2 has 3 B (2 at 1.72 and 1 at 1.76 Å) and 6 Tb (4 at 2.86 and 2 at 3.07 Å). B3 has 5 B (1 at 1.72, 2 at 1.75 and 2 at 1.81 Å) and 4 Tb (2 at 2.74 and 2 at 2.83 Å).", "Formation energy: −0.678 eV per atom, from hcp Tb (space group P6_3/mmc; taken without spin, though weak 5d moments would lower it by about 20 meV per atom) and α-rhombohedral B (space group R-3m).", "Magnetism: no moments survive from a start with parallel spins. Tb's 4f moment is left out, since its 4f electrons are held in the core.", "Band gap (r²SCAN): none, so it is a metal. Its electrons could fill whole bands, but these overlap the next by at least 0.83 eV. The density of states at the Fermi level, averaged over about 0.1 eV, is 0.10 per eV per atom."]}, "run_times": {"this_calculation": ["VASP, r²SCAN single point, 2 runs (20 atoms): 72 s (24 k-points, spin-polarised, light settings) and 2.8 min (216 k-points) on 4 vCPUs (Intel Xeon).", "The learned potential PET-OMat, finite-difference Hessian to precondition DFT's relaxation, 2 runs (20 atoms): 13 to 15 s each on 4 vCPUs (AMD EPYC).", "VASP, r²SCAN relaxation, 2 runs (20 atoms): 1.8 min (90 k-points, 3 steps) and 2.1 min (216 k-points, 2 steps) on 16 vCPUs.", "VASP, r²SCAN single point with band energies (20 atoms, 216 k-points, bands at 69 k-points): 90 s on 16 vCPUs (Intel Xeon).", "Together these used 1.7 vCPU-hours."]}}